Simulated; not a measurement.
{"formula": "TiFe6P4", "space_group": "P-6m2", "property": "relaxed structure and formation energy", "method": {"name": "r²SCAN", "program": "dft", "known_error": "On magnetic metals in our tests, it missed measured formation enthalpies by 0.08 eV per atom and volumes by 2% on average. Its competing phases and elements may have used any of our builds. Put on one zero, their energies agreed within 0.13 meV per atom in nine of ten, but about one magnetic run in fifty ended in another state."}, "notes": ["A learned potential took the relaxation's first steps, and DFT finished it. No distortion of lower symmetry was looked for, except any that an order of spins or orbitals brings, so the crystal may be unstable against one.", "The hull is built from a list of measured and predicted phases of these elements, in the same method. Most of those were relaxed by a learned potential and then loosely by DFT, which in a few left the potential's cell as it was.", "In our tests the cohesive energies of 22 transition metals missed by 0.4 eV per atom on average, and a compound carries its elements' errors in proportion.", "The states at the Fermi level are averaged over about 0.1 eV.", "A label such as Fe1 counts that element's sites, in the structure's order.", "The formation energy is relative to ω-Ti (lower in r²SCAN than its usual form), ferromagnetic bcc Fe and black P (measured enthalpies usually start from red P or else from white P, which lies higher).", "Our list of phases has no other structure of this formula, so none was compared.", "r²SCAN puts the magnetic metals Cr, Fe and Co too low in energy beside many of their compounds, so one that has been made can seem unstable, most of all where that element is among its competing phases. In our tests, the formation energies of CoSb, Co₂P, Zr₂Co, HfCo₂, FeGe, FeSi and Cr₃Si lay about 0.1 to 0.2 eV per atom above measured ones, but those of Pt's alloys with Cr or Fe (CrPt₃, FePt, FePt₃ and Fe₃Pt) lay about as far below.", "r²SCAN can give a metal moments that are too large, or that the real one lacks, and can choose the wrong order."], "caution": "Some of these results are doubtful; see the notes after them.", "structure": {"cell": {"a": 6.518, "c": 3.476}, "sites": [["Ti", "1a", 0, 0, 0], ["Fe", "3j", 0.5408, 0.4592, 0], ["Fe", "3k", 0.2011, 0.7989, 0.5], ["P", "1c", "1/3", "2/3", 0], ["P", "3k", 0.8213, 0.1787, 0.5]], "relaxed_in": "r²SCAN", "before_relaxation": {"source": "a guess, made by putting other elements into another crystal's structure, and relaxing or resizing it with learned potentials", "space_group": "P-6m2", "cell": {"a": 6.512, "c": 3.427}, "sites": [["Ti", "1a", 0, 0, 0], ["Fe", "3j", 0.5416, 0.4584, 0], ["Fe", "3k", 0.2006, 0.7994, 0.5], ["P", "1c", "1/3", "2/3", 0], ["P", "3k", 0.8209, 0.1791, 0.5]]}}, "values": {"formation_energy_eV_per_atom": -0.476, "energy_above_hull_meV_per_atom": 56, "cohesive_energy_eV_per_atom": 4.68, "band_gap_eV": 0.0, "states_at_fermi_level_per_eV_per_atom": 0.24, "unenhanced_sommerfeld_coefficient_mJ_per_K2_per_mol_of_atoms": 0.56, "density_g_per_cm3": 6.58, "volume_Å3_per_atom": 11.63, "magnetic_order": "antiferromagnetic", "kind_of_order_is_decided_in_this_method": true, "net_moment_μB_per_formula_unit": 0.0, "dimensions_of_bonding": 3, "is_polar": false, "nearest_neighbours_Å": {"Fe–P": 2.15, "Ti–P": 2.66}, "neighbours": {"Ti": "6 P at 2.66 Å, 6 Fe at 2.86 Å and 2 Ti at 3.48 Å [TiP₆ trigonal prism; 6 more Fe at 3.29 Å]", "Fe1": "5 P (1 at 2.34 and 4 at 2.37 Å) and 6 Fe (2 at 2.46 and 4 at 2.69 Å)", "Fe2": "4 P (2 at 2.15 and 2 at 2.29 Å), 6 Fe (2 at 2.59 and 4 at 2.69 Å) and 2 Ti at 2.86 Å [FeP₄ tetrahedron, angles 99 to 112°]", "P1": "9 Fe (6 at 2.29 and 3 at 2.34 Å)", "P2": "6 Fe (2 at 2.15 and 4 at 2.37 Å) and 2 Ti at 2.66 Å"}, "lowest_mixture_of_other_formulas": [{"formula": "FeP", "space_group": "Pnma", "share_of_atoms": 0.364, "formation_energy_eV_per_atom": -0.45, "structure_is_from": "the Materials Project"}, {"formula": "Fe3P", "space_group": "I-4", "share_of_atoms": 0.364, "formation_energy_eV_per_atom": -0.264, "structure_is_from": "the Materials Project"}, {"formula": "TiFeP", "space_group": "P-62m", "share_of_atoms": 0.273, "formation_energy_eV_per_atom": -1.001, "structure_is_from": "the Materials Project"}], "energy_above_that_mixture_meV_per_atom": 56}, "notes_on_the_results": {"notes": ["Through its 6 P, Ti shares faces with 2 Ti, edges with 12 Fe, and corners with 12 Fe. Through its 5 P, Fe1 shares edges with 2 Ti and 8 Fe, and corners with 4 Ti and 12 Fe (Fe–P–Fe 120 to 131°). Through its 4 P, Fe2 shares edges with 2 Ti and 6 Fe, and corners with 14 Fe (Fe–P–Fe 99 to 142°).", "The relaxed crystal is itself among the listed phases, one built by analogy with a form of LiFe₆P₄.", "In its magnetic order, a distortion shifts atoms by up to 0.04 Å, which is averaged out in the structure that is given.", "It has no gap, as the valence and conduction bands overlap, by at least 0.25 eV."]}, "run_times": {"relaxation_and_ground_state": ["The learned potential PET-OMat, first guess at the structure, which DFT may not use (11 atoms): 9 s on 4 vCPUs (AMD EPYC).", "r²SCAN single point, 3 runs (11 atoms, spin-polarised): from 85 s (396 k-points, light settings) to 2.6 min (112 k-points) on 4 vCPUs (AMD EPYC), summing to 5.4 min.", "r²SCAN relaxation, 9 runs: from 10 s (11 atoms, 396 k-points, 6 steps) to 87 s (22 atoms, 120 k-points, spin-polarised, 14 steps) on 16 vCPUs (AMD EPYC), summing to 5.2 min.", "r²SCAN single point, 5 runs (11 atoms, light settings): from 10 s (396 k-points) to 23 s (396 k-points, spin-polarised) on 4 vCPUs (AMD EPYC), summing to 99 s.", "r²SCAN single point, 18 runs (spin-polarised): from 10 s (11 atoms, 396 k-points, light settings) to 60 s (22 atoms, 216 k-points, light settings) on 16 vCPUs (AMD EPYC), summing to 6.7 min.", "r²SCAN single point with band energies, 3 runs (22 atoms, 448 k-points, spin-polarised): from 34 s (bands at 19 k-points) to 2.8 min (bands at 378 k-points) on 16 vCPUs (AMD EPYC), summing to 4.5 min.", "Together these used 4.9 vCPU-hours."]}}